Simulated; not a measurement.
{"property": "capture of carriers at a defect's level", "host": "4H-SiC", "formula": "SiC", "space_group": "P6_3mc", "defect": "O on a site of C next to S on a site of C", "symbol": "O_C–S_C", "level": "(+1/0)", "lies_on": "the hexagonal site of C and the hexagonal site of C", "method": "Every value is calculated by DFT, and not measured, in our plane-wave PAW DFT code. Each is under its method's name: the screened hybrid HSE06; DD-r²SCAN, which is r²SCAN with a share of 1/ε∞ = 0.151 of unscreened exact exchange; the middle-range hybrid HISS; or plain r²SCAN, whose gap is too narrow. The cell has 160 sites, on r²SCAN's lattice, with a shifted 2×2×2 k-mesh and smooth cutoffs centred on 510 eV (HSE06 and HISS) and 540 eV (DD-r²SCAN and r²SCAN). Each charge's start came from a search of many sites, shapes and spins in r²SCAN and HSE06, on an earlier build. HSE06 relaxed those starts. To find two states that a downhill path joins, one charge's structure is then given the other charge and relaxed. Each method relaxed both states at those spins, and followed each along the line through the minima, with closed shells kept unpolarised. Lower electronic states were searched for at both minima's structures, and not at the other points. The points take a looser SCF tolerance than the default, which moved a test's energy by under 0.2 meV. Where the carrier leaves its orbital on the defect, the difference of the two curves is extended as a straight line. Levels have Kumagai and Oba's correction (Phys. Rev. B 89, 195205), and count from that method's own band edges. The ions beyond the cell are added, as a second vibration that a point charge displaces, to the relaxation energies, Huang–Rhys factors, light, barriers and cross-sections. Cross-sections follow Alkauskas, Yan and Van de Walle (Phys. Rev. B 90, 075202), on each method's anharmonic curves. All take HSE06's electron–phonon coupling with the bands within 26 meV of the edge, uncorrected for the cell's charge, and a point charge's Sommerfeld factor at HSE06's harmonic mean mass. That analysis is by our own code. There is no spin–orbit coupling, dispersion term, vibrational entropy or narrowing of the gap by vibrations.", "lab_check": {"result": "This kind missed most of the marks that were set before it was compared with measurements. Only its levels passed. The figures are HSE06's, mostly for Si, Ge and GaN, and no gate oxide or silicon nitride was checked.", "levels": "Passed in HSE06 and DD-r²SCAN, and missed in the other two. 55 of 57 were found, and missed by 0.13 eV on average (10% of the gap), and by up to 0.67. DD-r²SCAN's missed by 0.13, HISS's by 0.18 and r²SCAN's by 0.28. Differences within a host missed by 0.14 eV, which is 90% of their mean size, though those over 0.2 eV had the right sign in 93% of pairs. The only three in oxides (Ga₂O₃ and ZnO) were all about 0.4 eV too shallow (34 to 71% of their depth). HSE06's gaps of GaN and AlN are 8% too narrow, and the other hybrids' 5 to 16% too wide. Oxides' gaps may be further off.", "relaxation_energies": "Missed. 20 were too large by 0.17 eV on average (53% of the measured mean), as an offset and not a factor, and the other hybrids' were larger still. In GaN about 0.07 eV of that comes from how the measured ones are defined. Changes within a host were good to 28%, and those over 0.1 eV had the right sign in 96% of pairs. Ten phonon energies were 37% too low, largely as they leave out the ions beyond the cell.", "light": "Missed. All 16 energies were too low, by 0.45 eV on average (17%; DD-r²SCAN's missed by 12% and HISS's by 11%) and by up to 1.3 in ZnO, though changes over 0.2 eV within a host all had the right sign. Ten widths in GaN were within 11% on average, but their order was unreliable.", "cross_sections": "Missed badly. 30 of 44 got a value. The 16 that release under three times their relaxation energy were off by a median factor of 10, and by up to 10⁵. The other 14 were off by a median factor of about 6,000, and by up to 10¹⁰ or more, nearly all too low, as were all 7 at attractive centres.", "barriers": "Missed. The cross-sections' own had a value for only 11, which missed by 0.02 eV on average, or as much as their size. Of the 16 classical barriers on the curves, 8 were under 0.1 eV, and the rest were 0.12 to 2.3 eV. So a high barrier or a small cross-section here doesn't show that the real capture is slow."}, "known_error": "A random sample, of 69 levels of 25 defects, was repeated in HSE06 in a cell about twice as large, at one k-point. In gaps over 2 eV the levels moved by 0.3% of the gap on average, the relaxation energies by 1.5% of their mean and the barriers by 5% of theirs. In narrower gaps those were 1.3%, 7% and 27%, the last mostly in a few cases. Cross-sections typically moved under twofold, but at worst by over 10⁵ (in Ge). By the later, fuller set of those repeats, about one in nine distances between the minima, and one in seven Huang–Rhys factors, moved by 10% or more. Searching 26 crossings in all coordinates changed their barriers by about 20% of their mean, and lowered 5 by over 0.1 eV. In a small cell, VASP's HSE06 repeated 172 sums of the two relaxation energies to 0.3% of their mean in the wider gaps, and to 0.5% in the narrower. In one more it ended in another electronic state, and was 55% higher. A barrier that rests on an extended curve is rough. Searching 61 defects again, with three times the random moves, found a lower state at 7 of their 183 stable charges (4%).", "definitions": "Q is the mass-weighted distance along the straight line from the higher charge's minimum (x = 0) to the lower's (x = 1). A charge's relaxation energy is its energy at the other's structure above its own minimum. Its phonon energy is from the cell's curvature along Q about that minimum, and its Huang–Rhys factor counts the phonons in its relaxation. A barrier on the curves is the least classical energy at which the two states meet, with the carrier at its band's edge. Tunnelling or a crossing off the line can make a real activation energy far lower, and a repulsive centre's field adds to it. Marcus's is (released − λ)²/4λ, for the mean relaxation energy λ, where the two are within twofold. A capture is inverted if it releases more than the final charge's relaxation energy. Light's energies are vertical ones, between the level and that band's edge. They're given where they lie in the gap and both charges keep the carrier on the defect, and don't show that it glows. A width is at half height, for a Gaussian. It takes one vibration along the line for all those in the cell, and so is narrower than they would give wherever soft and stiff ones both take part. A cross-section is for direct capture by many phonons alone, into one final structure, and is the coefficient over √(3kT/m), with the density-of-states mass. It leaves out capture through excited or hydrogen-like states, other vibrations, Auger capture and light, so a real one can be far larger. The carrier is taken to be in its band, though many oxides trap holes by themselves. A host's atom between the sites, with an empty site beside it, has sometimes just swung aside by about 1 Å, with its bonds whole. A small v is a vacancy.", "notes_with_values_in_HSE06_unless_they_name_another_method": ["Some of these results are doubtful; see the notes after them."], "band_gap_eV": {"HSE06": 3.14, "DD-r²SCAN": 3.5, "HISS": 3.68, "r²SCAN": 2.61}, "level_above_valence_band_eV": {"HSE06": 3.04, "DD-r²SCAN": 2.85, "HISS": 3.02}, "distance_between_the_minima_u½Å": {"HSE06": 0.46, "DD-r²SCAN": 3.92, "HISS": 3.87}, "longest_move_of_an_atom_Å": {"HSE06": 0.05, "DD-r²SCAN": 0.72, "HISS": 0.73}, "part_of_each_relaxation_energy_from_ions_beyond_the_cell_eV": 0.09, "states": [{"charge": 1, "net_spin_μB": 1, "structure_in_HSE06": "One O lies 0.65 Å from a 4-fold site of C, with 3 Si at 1.77 to 1.88 Å. One S lies on a 4-fold site of C, with 4 Si at 2.16 to 2.50 Å and 1 O at 2.67 Å. Those two atoms are 2.67 Å apart. Of the host's other atoms, these have drawn together: Si–Si from 3.08 to 2.37 Å.", "relaxation_energy_eV": {"HSE06": 0.13, "DD-r²SCAN": 0.72, "HISS": 0.72}, "phonon_energy_meV": {"HSE06": 39, "DD-r²SCAN": 43, "HISS": 40}, "Huang_Rhys_factor": {"HSE06": 1.8, "DD-r²SCAN": 15.0, "HISS": 17.0}}, {"charge": 0, "net_spin_μB": 0, "structure_in_HSE06": "One O lies 0.68 Å from a 4-fold site of C, with 3 Si at 1.76 to 1.87 Å. One S lies on a 4-fold site of C, with 4 Si at 2.15 to 2.53 Å and 1 O at 2.65 Å. Those two atoms are 2.65 Å apart. Of the host's other atoms, these have drawn together: Si–Si from 3.08 to 2.35 Å.", "relaxation_is_a_rough_one_from_an_extended_curve_in": "DD-r²SCAN and HISS", "relaxation_energy_eV": {"HSE06": 0.12, "DD-r²SCAN": 0.58, "HISS": 0.9}, "phonon_energy_meV": {"HSE06": 33, "DD-r²SCAN": 35, "HISS": 37}, "Huang_Rhys_factor": {"HSE06": 1.6, "DD-r²SCAN": 15.0, "HISS": 23.0}}], "electron_capture": {"reaction": "O_C–S_C(+1) + e⁻ → O_C–S_C(0)", "centre": "attractive", "energy_released_eV": {"HSE06": 0.1, "DD-r²SCAN": 0.65, "HISS": 0.66}, "barrier_rests_on_an_extended_curve_in": "DD-r²SCAN and HISS", "barrier_on_the_curves_eV": {"HSE06": 0.0, "DD-r²SCAN": 0.01, "HISS": 0.06}, "Marcus's_barrier_eV": {"HSE06": 0.0, "DD-r²SCAN": 0.0, "HISS": 0.01}, "absorbed_light_that_frees_the_carrier_eV": {"HSE06": 0.23, "DD-r²SCAN": 1.37, "HISS": 1.38}, "no_cross_section": "No usable electron–phonon coupling was obtained."}, "hole_capture": {"reaction": "O_C–S_C(0) + h⁺ → O_C–S_C(+1)", "centre": "neutral", "energy_released_eV": {"HSE06": 3.04, "DD-r²SCAN": 2.85, "HISS": 3.02}, "barrier_rests_on_an_extended_curve_in": "HSE06", "barrier_on_the_curves_eV": {"HSE06": "over 2.5", "DD-r²SCAN": "over 2.5", "HISS": "over 2.5"}, "Marcus's_barrier_eV": {"HSE06": "over 2.5", "DD-r²SCAN": 1.88, "HISS": 1.5}, "emitted_light_eV": {"HSE06": 2.91, "DD-r²SCAN": 2.13, "HISS": 2.3}, "its_width_at_0_K_eV": {"HSE06": 0.27, "DD-r²SCAN": 0.35, "HISS": 0.36}, "doubts_on_the_cross_section": "In HSE06 the capture releases over three times its relaxation energy, where one vibration gives far too little, and other routes usually take over.", "direct_multiphonon_cross_section_at_300_K_cm²": {"HSE06": "under 1e-24"}, "in_HSE06": {"coupling_eV_per_u½Å": 0.015, "coupling_taken_at": "O_C–S_C(0)", "Sommerfeld_factor_at_300_K": 1.0}}, "agreement_between_methods": {"the_level_lies": {"in the gap's upper half": "HSE06, DD-r²SCAN and HISS"}, "the_lower_barrier_on_the_curves_is": {"the electron's": "HSE06, DD-r²SCAN and HISS"}, "the_electron's_capture_is": {"not inverted": "HSE06 and HISS", "inverted": "DD-r²SCAN"}, "the_hole's_capture_is": {"inverted": "HSE06, DD-r²SCAN and HISS"}, "range_of_λ_among_the_hybrids_as_percent_of_its_mean": 131}, "atoms_in_HSE06": {"orbital_that_takes_the_carrier": "By Löwdin's projections at x = 0.5 and one k-point, which can make like atoms differ, it has 9% on Si2 (mostly p) and 6% on Si3 (mostly p), and 28% on the half of the atoms that is furthest from the defect.", "bonds_and_near_distances_that_change_most_Å_from_+1_to_0": ["Si2–O1 1.796 → 1.828", "Si3–S1 2.498 → 2.530", "Si3–Si7 2.372 → 2.348", "C1–Si8 1.913 → 1.899", "Si1–O1 1.770 → 1.756", "Si3–O1 1.883 → 1.870"], "columns": "atom | place at x = 0, in Å from the defect's middle | move to x = 1, in Å | moments at x = 0 and 1, in μB | Bader charges likewise", "nearest_atoms": ["O1 | 0.45 1.25 -0.17 | -0.03 -0.03 0.03 | 0.03 0.00 | -1.75 -1.76", "S1 | -0.45 -1.25 0.17 | -0.01 -0.01 0.00 | 0.02 0.00 | -1.56 -1.57", "Si1 | -0.67 2.29 0.72 | 0.00 -0.01 0.01 | 0.02 0.00 | 2.93 2.93", "Si2 | 0.94 1.37 -1.89 | 0.02 -0.01 0.01 | 0.07 0.00 | 2.89 2.83", "Si3 | 1.52 0.10 0.88 | 0.01 0.01 0.00 | 0.07 0.00 | 2.04 1.97", "Si4 | -0.52 -3.30 0.84 | -0.01 -0.01 0.00 | 0.02 0.00 | 2.85 2.84", "Si5 | -2.28 -0.29 0.84 | 0.00 0.00 0.00 | 0.01 0.00 | 2.85 2.84", "Si6 | -0.53 -1.29 -2.01 | 0.01 0.00 0.00 | 0.02 0.00 | 2.84 2.83", "Si7 | 2.75 2.14 0.90 | -0.01 0.00 -0.02 | 0.04 0.00 | 2.19 2.16", "C1 | 2.54 2.24 -2.35 | 0.01 0.01 -0.01 | 0.01 0.00 | -2.87 -2.90", "Si8 | 2.56 2.26 -4.27 | 0.00 0.00 0.00 | 0.02 0.00 | 2.85 2.84"]}, "curves_in_HSE06": {"columns": "x | Q in u½Å | the cell's energy in eV above its own minimum, of O_C–S_C(+1) | of O_C–S_C(0). Brackets mark a point that the curve leaves out, as one charge's electrons are changing their state there or before it, and a dash one that wasn't obtained.", "points": ["-7.20 | -3.28 | 2.598 | –", "-5.44 | -2.47 | 1.405 | –", "-3.93 | -1.79 | 0.678 | (0.758)", "-1.84 | -0.84 | 0.124 | (0.179)", "0.00 | 0.00 | 0.000 | 0.028", "0.25 | 0.11 | 0.003 | 0.016", "0.50 | 0.23 | 0.010 | 0.007", "0.75 | 0.34 | 0.023 | 0.002", "1.00 | 0.46 | 0.041 | 0.000", "3.24 | 1.48 | 0.425 | 0.131", "5.80 | 2.64 | 1.414 | 0.636", "7.91 | 3.60 | (2.750) | 1.454", "9.86 | 4.49 | – | 2.633"]}, "host_crystal": {"primitive_cell_Å": ["3.0779 0.0000 0.0000", "-1.5390 2.6655 0.0000", "0.0000 0.0000 10.0772"], "supercell_matrix": [[0, 4, 0], [2, -1, -1], [-5, -2, 0]], "nearest_image_Å": 12.3, "means_over_directions_in_r²SCAN": {"optical_permittivity": 6.64, "static_permittivity": 10.0, "mean_longitudinal_optical_phonon_meV": 121}, "masses_of_one_band_and_valley_in_HSE06": {"electron": {"density_of_states": 0.35, "harmonic_mean": 0.34}, "hole": {"density_of_states": 1.6, "harmonic_mean": 0.68}}}, "notes_on_the_results": {"notes_with_values_in_HSE06_unless_they_name_another_method": ["This O_C–S_C(0) lies 0.19 eV above the lowest that was found at that charge, which lies on the hexagonal site of C and the quasi-cubic site of C. The level between the two charges' lowest states, which needs a change of site, is at 2.85 eV from the valence band's edge.", "In HSE06 the carrier's orbital reaches across much of the cell, so its values may depend on the cell's size.", "In DD-r²SCAN and HISS an atom ended over 0.25 Å from its start, so the values are for another structure than HSE06's.", "In DD-r²SCAN and HISS an atom moves by over 0.6 Å, so one straight vibration describes the change only roughly.", "In r²SCAN a carrier spread over the cell on relaxing, so there are no values."]}, "run_times": ["HSE06 relaxation and search for lower electronic states in our DFT code, 4 runs (160 atoms): 28 to 56 s each on one H100.", "HSE06 in our DFT code: both charges' relaxations, the points of both curves, and the searches for lower electronic states (160 atoms): 276 s on one H100.", "HSE06 relaxation of the perfect supercell, and band edges in the primitive cell, in our DFT code (160 atoms): 17 s on one H200.", "HSE06 electron–phonon couplings with the band edges in our DFT code (160 atoms): 60 s on one H100.", "DD-r²SCAN in our DFT code: both charges' relaxations, the points of both curves, and the searches for lower electronic states (160 atoms): 421 s on one H100.", "DD-r²SCAN relaxation of the perfect supercell, and band edges in the primitive cell, in our DFT code (160 atoms): 22 s on one H200.", "HISS in our DFT code: both charges' relaxations, the points of both curves, and the searches for lower electronic states (160 atoms): 337 s on one H100.", "HISS relaxation of the perfect supercell, and band edges in the primitive cell, in our DFT code (160 atoms): 24 s on one H200.", "r²SCAN in our DFT code: both charges' relaxations, the points of both curves, and the searches for lower electronic states (160 atoms): 1,484 s on 32 vCPUs (AMD EPYC 9755).", "r²SCAN relaxation of the perfect supercell, and band edges in the primitive cell, in our DFT code (160 atoms): 27 s on 32 vCPUs (AMD EPYC)."]}